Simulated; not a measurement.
{"formula": "CsErCdTe3", "space_group": "Cmcm", "property": "doping limits", "method": {"name": "r²SCAN+rVV10 supercells of the charged native defects, at one k-point, corrected for their size, and set against HSE06's band edges", "program": "VASP 6.6.1, with our DFT code for the band edges and the permittivity, and pydefect 0.10.1 for the correction", "known_error": "Where two crystals' limits differed by 0.75 eV or more, the one with the lower value had reached the higher measured carrier density in 26 of 26 p-type pairs, mostly against three oxides, and 36 of 47 n-type ones, and in wide gaps the limits can be too hopeful by 0.7 eV or more."}, "notes": ["The limits are from vacancies of Cs, Er, Cd and Te; interstitial Cs, Er, Cd and Te; the antisites Te on Cs, Te on Er, Te on Cd, Cs on Te, Er on Te, Er on Cs, Er on Cd, Cd on Te, Cd on Cs, Cs on Er, Cs on Cd and Cd on Er. Net charges are in brackets, with any spin. With its electrons paired, each is taken at its usual charges, or, if it has none, at growing charges of both signs, up to one that is too great for it, and beyond 4 only as far as its ions' full charges lead. Unpaired electrons are tried where one of those states has a level for them. A listed state needn't be the defect's stable one anywhere in the gap, and at a high charge may include carriers that the host traps beside it. The supercell has 48 atoms, and its images lie 10.7 Å apart. There, at one mean-value k-point, away from Γ, VASP relaxed 123 defect structures with PBEsol, and then, with r²SCAN+rVV10, each defect's best at each charge that it held. A relaxation stops, often at its first step in the second functional, once it is predicted to gain under 4 meV more in the first or 8 meV in the second, and that gain is counted. One that runs out of steps may have up to 50 meV left. The size correction (after Kumagai and Oba) uses a static permittivity of 7.3 to 14.3 by axis.", "A limit is the Fermi level at which the first of these native defects costs nothing, and says nothing of whether a dopant dissolves or is shallow.", "The remaining notes are on the crystal's structure and ground state.", "Er is calculated as trivalent, with its 4f electrons held in the core, so their moment and levels are left out. Its PAW file is pslibrary's, regenerated with an added f projector that was set by agreement with VASP.", "The gap in r²SCAN+rVV10 is typically 20 to 30% too narrow, by our tests.", "With spin–orbit coupling a gap in r²SCAN+rVV10 is usually too narrow, so it needn't be nearer the real one than the gap without.", "The ground state's values with spin–orbit coupling are our DFT code's without it, plus the changes that VASP finds in r²SCAN, since our DFT code can't add it with our PAW files that hold 4f electrons in the core."], "caution": "The crystal's structure or ground state is in some doubt; see the notes after the results.", "values": {"host_band_gap_eV": 2.2, "p_type_limit_above_valence_band_eV": -0.33, "n_type_limit_below_conduction_band_eV": 0.46, "growth_for_these_limits": "the best for each doping"}, "structure": {"cell": {"a": 4.465, "b": 16.732, "c": 11.707}, "sites": [["Cs", "4c", 0, 0.2511, 0.25], ["Er", "4a", 0, 0, 0], ["Cd", "4c", 0, 0.5416, 0.25], ["Te", "4c", 0, 0.9362, 0.25], ["Te", "8f", 0, 0.3762, 0.5435]], "relaxed_in": "r²SCAN+rVV10", "starting_structure": "a measured one from the Crystallography Open Database"}, "ground_state": {"method": "r²SCAN+rVV10", "program": "our DFT code", "energy_above_hull_meV_per_atom": 0, "magnetic_order_without_4f_moments": "none"}, "notes_on_the_results": {"notes": ["Aligned by the mean electrostatic potential, HSE06's valence-band top lies 0.21 eV below r²SCAN+rVV10's, and its conduction-band bottom 0.15 eV above r²SCAN+rVV10's, whose gap is 1.84 eV with the supercell's settings. These values leave out spin–orbit coupling, which narrows the ground state's gap by 0.26 eV. The 4f electrons of Er are held in the core, so any band edge, level or trapping that they would bring is left out. The chemical potentials are bounded by the crystal's competing phases, calculated in our DFT code with r²SCAN+rVV10 at 0 K. Any lower form of its own formula is ignored.", "p-type limit: −0.33 eV, counted from the valence-band top into the gap, and so inside the band. Only with the Fermi level there would interstitial Cd (2+) and Te on Er (+) cost nothing. This is in the growth that favours p-type doping most, with chemical potentials, counted from the elements at 0 K, of −2.31 eV for Cs, −4.03 eV for Er, −1.05 eV for Cd and −0.11 eV for Te, in equilibrium with solid CsErTe₂ (structure by analogy) and solid CsEr₃Te₅ (structure by analogy). The limit depends on how stable solid CsErTe₂ and solid CsEr₃Te₅ really are, for which only a predicted structure was used.", "In that growth, with the Fermi level at the valence-band top, the formation energies, in the order in which the donors would pin it, are 0.66 eV for interstitial Cd (2+), 0.33 eV for Te on Er (+), 0.58 eV for Er on Cd (+), 1.34 eV for Te on Cd (2+), 2.10 eV for Cs on Te (3+), 1.42 eV for the Te vacancy (2+), 2.19 eV for interstitial Er (3+), 1.62 eV for Er on Cs (2+), 2.41 eV for Cs on Te (2+, spin 1/2), 2.51 eV for Cd on Te (2+), 1.40 eV for Te on Cs (+), 7.16 eV for Er on Te (5+), 3.04 eV for interstitial Er (2+, spin 1/2), 6.15 eV for Er on Te (4+, spin 1/2), 1.59 eV for Cd on Cs (+), 1.62 eV for Te on Cd (+, spin 1/2), 1.70 eV for interstitial Cd (+, spin 1/2), 5.46 eV for Er on Te (3+), 1.93 eV for interstitial Cs (+), 2.74 eV for Cs on Te (+), 5.70 eV for Er on Te (2+, spin 1/2), 3.00 eV for Er on Cs (+, spin 1/2), 3.22 eV for Cd on Te (+, spin 1/2) and 6.64 eV for Er on Te (+). Where a defect costs more at a greater charge, by these energies it never takes that charge with the Fermi level in the gap. For a lower form of Er on Te (5+) there is only a rough estimate from PBEsol, by which it would pin the Fermi level later. Interstitial Cd (2+) has 4 Te at 2.80 to 3.07 Å.", "n-type limit: 0.46 eV, counted from the conduction-band bottom into the gap. With the Fermi level there, the Cd vacancy (2−) costs nothing. This is in the growth that favours n-type doping most, with chemical potentials, counted from the elements at 0 K, of −1.79 eV for Cs, −2.46 eV for Er, 0.00 eV for Cd and −1.16 eV for Te, in equilibrium with elemental Cd, solid CsErTe₂ (structure by analogy) and solid CsEr₃Te₅ (structure by analogy).", "In that growth, with the Fermi level at the conduction-band bottom, the formation energies, in the order in which the acceptors would pin it, are −0.92 eV for the Cd vacancy (2−), −0.23 eV for the Cs vacancy (−), −0.61 eV for the Er vacancy (3−), −0.16 eV for Cd on Er (−), −0.08 eV for Cd on Er (2−, spin 1/2), 0.05 eV for Cs on Er (2−), 1.26 eV for Te on Er (3−), 0.87 eV for the Er vacancy (2−, spin 1/2), 1.41 eV for Te on Cs (3−), 0.97 eV for the Te vacancy (2−), 2.29 eV for Te on Er (4−, spin 1/2), 1.73 eV for Cd on Te (3−, spin 1/2), 3.14 eV for Te on Er (5−), 1.32 eV for Te on Cs (2−, spin 1/2), 1.41 eV for Cd on Te (2−), 0.99 eV for the Te vacancy (−, spin 1/2), 2.13 eV for Te on Er (2−, spin 1/2), 2.30 eV for interstitial Te (2−), 1.68 eV for Te on Cs (−), 5.50 eV for Er on Te (3−), 1.84 eV for Cd on Te (−, spin 1/2), 3.88 eV for Er on Te (2−, spin 1/2), 2.31 eV for Cs on Cd (−), 2.61 eV for interstitial Te (−, spin 1/2), 2.65 eV for Te on Er (−), 3.16 eV for Cs on Te (−) and 4.20 eV for Er on Te (−, spin 1). Where a defect costs more at a greater charge, by these energies it never takes that charge with the Fermi level in the gap. For a lower form of Er on Te (3−) there is only a rough estimate from PBEsol, by which it would pin the Fermi level later. Around the Cd vacancy (2−), its 4 nearest Te (at first 2.78 to 2.85 Å away) move about 0.05 Å inwards.", "Te on Cs (3+), Te on Cs (2+), Te on Er (3+), Te on Er (2+), Te on Cd (4+), Te on Cd (3+), Cd on Te (4+) and Cd on Te (3+) are left out, since each doesn't hold that charge here, and takes electrons from the valence band or from distant atoms. Cs on Te (3−), Cs on Te (2−) and Cd on Te (4−) are left out, since each doesn't hold that charge here, and gives electrons to the conduction band or to distant atoms. Whether a defect holds a charge was tested only in PBEsol or r²SCAN, so a state that is left out might be held with the Fermi level between r²SCAN's band edge and HSE06's. The p-type limit lies beyond r²SCAN's own band edge, so such a state could pin the Fermi level sooner. A hole or an electron in a wide orbital that is made of a band's own states is taken to move with that band's edge from r²SCAN to HSE06. The formation energies above include that change, which is 0.21 eV for the Er vacancy (2−, spin 1/2).", "The remaining notes are on the crystal's structure and ground state.", "The ground state's band edges weren't searched for again with spin–orbit coupling, so its gap with that may be too wide."]}, "run_times": {"this_property": ["Our DFT code, r²SCAN single point, 2 runs (12 atoms): 7 s (24 k-points) and 13 s (120 k-points) on 4 vCPUs (AMD EPYC).", "Our DFT code, r²SCAN single point with band energies (12 atoms, 24 k-points, bands at 48 k-points): 9 s on 16 vCPUs (AMD EPYC).", "Our DFT code, r²SCAN single point with band energies, 2 runs (12 atoms): 7 s (24 k-points, bands at 8 k-points) and 11 s (81 k-points, bands at 4 k-points) on 4 vCPUs (AMD EPYC).", "Our DFT code, HSE06 single point with band energies (12 atoms, 24 k-points, bands at 1 k-point): 2.1 min on 16 vCPUs (Intel Xeon).", "Our DFT code, r²SCAN DFPT Γ-point phonons, permittivity and Born charges with their ground state (12 atoms, 48 k-points, 256-point k-mesh for the field's response in a reduced basis): 13 min on 16 vCPUs (Intel Xeon).", "pydefect, finite-size charge corrections, 176 runs: 2 to 4 s each on 4 vCPUs, summing to 7.6 min.", "Its runs, timed or not, include those on the perfect crystal, and any on an element, but not those behind its hull of competing phases."]}}